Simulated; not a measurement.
{"formula": "Cr2GeC", "space_group": "P6_3/mmc", "property": "relaxed structure and ground state", "method": {"name": "BLYP", "program": "dft", "in_general": "The crystal is relaxed with density functional theory in a plane-wave PAW code, using BLYP, a GGA functional, with spin. DFT starts from a learned potential's guess (PET-MAD or PET-OMat) where that lies near the starting structure, and from the starting structure too where the guess goes far. A few collinear magnetic orders are tried wherever a moment survives, and the relaxation keeps the starting symmetry unless such an order lowers it. All this is at 0 K, for perfectly ordered crystals, without zero-point energy, spin–orbit coupling, a Hubbard U or long-range dispersion forces."}, "structure": {"cell": {"a": 3.013, "c": 12.088}, "sites": [["Cr", "4f", "1/3", "2/3", 0.585], ["Ge", "2c", "1/3", "2/3", 0.25], ["C", "2a", 0, 0, 0]], "relaxed_in": "BLYP", "starting_structure": "a calculated one from the Materials Project", "before_relaxation": {"space_group": "P6_3/mmc", "cell": {"a": 2.982, "c": 12.217}, "sites": [["Cr", "4f", "1/3", "2/3", 0.5888], ["Ge", "2c", "1/3", "2/3", 0.25], ["C", "2a", 0, 0, 0]]}}, "values": {"volume_Å3_per_atom": 11.88, "density_g_per_cm3": 6.59, "formation_energy_eV_per_atom": 0.029, "band_gap_eV": 0.0, "magnetic_order": "antiferromagnetic", "net_spin_moment_μB_per_formula_unit": 0.0, "largest_atomic_spin_moment_μB": 0.91}, "notes_on_the_results": {"notes": ["Relaxed Cr₂GeC: space group P6_3/mmc, 8 atoms in the primitive cell, 11.88 Å³ per atom, 6.59 g/cm³", "Neighbours: Cr has 3 C at 2.02 Å, 3 Ge at 2.65 Å and 9 Cr (3 at 2.69 and 6 at 3.01 Å). Ge has 6 Cr at 2.65 Å and 6 Ge at 3.01 Å [anticuboctahedron]. C has 6 Cr at 2.02 Å [CCr₆ octahedron, angles 84 to 96°].", "Formation energy: 0.029 eV per atom, from antiferromagnetic bcc Cr (space group Im-3m), Ge (space group Fd-3m) and graphite (space group P6_3/mmc).", "Magnetism: antiferromagnetic, with no net moment. Spins are opposed in 2/3 of the Cr–Cr pairs at 2.69 Å and in 2/3 at 3.01 Å. The spins form alternating (110) layers, 1.5 Å apart. The moments within atomic spheres, whose radii are about 0.4 of each atom's shortest bond and so grow with it, are Cr ±0.91, C ±0.04 μB.", "This is the lowest state found from 15 collinear starts. On the structure relaxed from parallel spins, rougher runs with fewer k-points give the states these energies in meV per Cr, by the share of Cr–Cr pairs that are opposed: this order (2/3 at 2.65 Å and none at 4.00 Å), −8.4; all at 2.65 Å and none at 4.00 Å, −2.0; parallel with other moments on Cr, −0.9; parallel, 0. With each relaxed and with the full k-points, this state lies 16.9 meV per Cr below the state that is the list's zero. The list leaves out further states, from +7.3 up.", "This order strains the crystal by up to 0.6% and shifts atoms by up to 0.02 Å, which is averaged out in the structure above.", "Band gap (BLYP): none, so it is a metal. The density of states at the Fermi level, averaged over about 0.1 eV, is 0.59 per eV per atom."]}, "run_times": {"this_calculation": ["BLYP single point, 17 runs: from 5 s (8 atoms, 432 k-points, light settings) to 18 s (8 atoms, 1,024 k-points, spin-polarised) on 4 vCPUs, summing to 3.1 min.", "BLYP single point (16 atoms, 462 k-points, spin-polarised): 9 s on 16 vCPUs (AMD EPYC).", "BLYP relaxation, 3 runs (8 atoms): from 11 s (576 k-points, 6 steps) to 1.9 min (676 k-points, spin-polarised, 8 steps) on 4 vCPUs (Intel Xeon), summing to 3.0 min.", "BLYP relaxation, 3 runs (16 atoms, 216 k-points, spin-polarised): from 15 s (6 steps) to 20 s (7 steps) on 16 vCPUs (AMD EPYC), summing to 51 s.", "BLYP single point, 3 runs (8 atoms, 432 k-points, spin-polarised, light settings): 17 to 54 s each on 4 vCPUs, summing to 1.9 min.", "BLYP single point, 3 runs (8 atoms, 432 k-points, spin-polarised, light settings): 19 to 46 s each on 16 vCPUs, summing to 84 s.", "BLYP single point with band energies (16 atoms, 462 k-points, bands at 227 k-points, spin-polarised): 22 s on 16 vCPUs (AMD EPYC).", "Together these used 76 vCPU-minutes."]}}